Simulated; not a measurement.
{"formula": "C14H18CuIN4S2", "space_group": "C2/c", "property": "refractive index and optical absorption", "method": {"name": "r²SCAN+rVV10 by independent particles, moved to HSE06's gap, without excitons, local fields, phonons or spin–orbit coupling", "program": "dft", "known_error": "In our tests on 54 crystals with direct gaps over 1.2 eV, it missed the refractive index measured below the gap by 3% on average, while Abbe numbers were about a quarter too high, and absorption near the edge was often only half the measured."}, "notes": ["Local fields would lower the index and the absorption most for light polarised perpendicular to its chains. If p, d or f levels of I form a band edge, spin–orbit coupling mixes them, which can brighten a weak or forbidden transition, though not one that parity forbids, and can shrink the spread between polarisations.", "The onsets share the error of HSE06's gap. In our tests on 80 compounds of Cu or Ag, HSE06 missed the measured gap by 0.35 eV on average, and was usually too narrow.", "The remaining notes are on the crystal's structure and ground state.", "r²SCAN binds monovalent Cu in halides too weakly against divalent Cu and the metal, by 0.3 to 0.5 eV for each Cu atom in our tests against measurement. So it makes the real CuCl, CuBr and CuI unstable, and halides with less Cu too stable.", "r²SCAN+rVV10 puts Cu's and Ag's filled d levels too high, so such a compound's gap is typically 0.6 to 1.1 eV too narrow, and can close."], "caution": "Some of these results are doubtful; see the notes after them.", "values": {"refractive_index_at_long_wavelengths": 1.86, "electronic_permittivity": 3.46, "refractive_index_at_589_nm": 1.93, "refractive_index_at_589_nm_by_polarisation": {"nearly perpendicular to the ab plane": 1.88, "along b": 1.89, "at 9° from a": 2.02}, "birefringence_at_long_wavelengths": 0.124, "birefringence_at_589_nm": 0.14, "abbe_number": 15, "onset_of_direct_absorption_at_1_per_μm_eV": 3.31, "onset_above_band_gap_eV": 0.0, "onset_of_direct_absorption_at_10_per_μm_eV": 3.39, "direct_absorption_at_589_nm_per_μm": 0, "efficiency_of_an_ideal_solar_cell_0.5_μm_thick_by_direct_absorption_percent": 2.1}, "structure": {"cell": {"a": 14.156, "b": 7.535, "c": 17.04, "beta": 113.64}, "sites": [["N", "8f", 0.1199, 0.2639, 0.3346], ["N", "8f", 0.173, 0.0471, 0.4462], ["H", "8f", 0.0051, 0.1284, 0.9309], ["H", "8f", 0.0792, 0.444, 0.9907], ["H", "8f", 0.1089, 0.035, 0.5659], ["H", "8f", 0.1338, 0.3525, 0.6127], ["H", "8f", 0.159, 0.4157, 0.9336], ["H", "8f", 0.1759, 0.278, 0.021], ["H", "8f", 0.1828, 0.3685, 0.2108], ["H", "8f", 0.1851, 0.121, 0.7187], ["H", "8f", 0.2217, 0.5268, 0.2924], ["Cu", "4e", 0, 0.3883, 0.25], ["C", "8f", 0.0266, 0.0153, 0.5478], ["C", "8f", 0.1048, 0.1556, 0.3917], ["C", "8f", 0.1572, 0.414, -0.003], ["C", "8f", 0.2095, 0.3499, 0.6112], ["C", "8f", 0.2155, 0.2642, 0.335], ["C", "8f", 0.2362, 0.391, 0.2771], ["C", "8f", 0.2334, 0.4593, 0.556], ["S", "8f", 0.0194, 0.1746, 0.1105], ["I", "4e", 0, 0.7246, 0.25]], "relaxed_in": "r²SCAN+rVV10", "starting_structure": "a measured one from the Crystallography Open Database"}, "ground_state": {"method": "r²SCAN+rVV10", "program": "dft", "energy_above_hull_meV_per_atom": 175, "magnetic_order": "none"}, "notes_on_the_results": {"notes": ["Every transition is moved up by 1.06 eV, which makes the least direct gap 3.31 eV, as in HSE06. That is also its band gap.", "The transition across r²SCAN+rVV10's least direct gap, at Γ, is weak: its Kane energy 2|p|²/m is 0.06 eV, as a mean over polarisations. That is summed over the 2 transitions within about 0.03 eV of the lowest. The first transition at that point whose mean Kane energy is 1 eV or more lies 1.88 eV higher. But absorption is strong just above that gap, so the transition across the least direct gap doesn't describe the edge.", "Some polarisation reaches 1 per μm at 3.31 eV, and at 3.44 eV all of them do, a spread of 0.12 eV. The first polarisation lies at 44° from a and the last at 23° from c, 87° apart.", "Up to 10 eV, the mean ε₂, smoothed by 0.1 eV, has 5 peaks, of which the lowest in energy and the most prominent are 2.0 at 3.5 eV, 4.2 at 5.5 eV, 3.5 at 7.0 eV and 3.1 at 7.5 eV.", "Spin–orbit coupling, which is left out, narrows the least direct gap by 0.09 eV, and may move the onsets by as much.", "The remaining notes are on the crystal's structure and ground state.", "Its volume ends 8% smaller and its cell's b ends 7% shorter than in the measured structure from which it began. The calculation leaves out thermal and zero-point expansion."]}, "run_times": {"this_property": ["HSE06 single point with band energies (80 atoms, 15 k-points, bands at 6 k-points): 44 s on 32 vCPUs (AMD EPYC).", "r²SCAN+rVV10 single point with independent-particle optics (80 atoms, 24 k-points, 340 bands, k·p interpolation between the k-points): 54 s on 16 vCPUs (AMD EPYC).", "r²SCAN+rVV10 single point with independent-particle optics (80 atoms, 24 k-points, 1 k-point for the optics, 104 empty bands): 65 s on 16 vCPUs (AMD EPYC).", "Together these used 55 vCPU-minutes."]}}